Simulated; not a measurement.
{"fragment": "H2", "formula": "H2", "covered_by": "Si*, 14 in the cell, or 14.4 a nm²", "face": "CsCl-type RuSi(110)", "about": "Part of a network of reactions for the thermal atomic layer deposition of RuSi on itself. The slab was cut from the crystal at rev-vdW-DF2's lattice (a = 2.931 Å), and is 6.3 Å thick, with its lowest 50% of atoms held and Ru and Si outermost. In rev-vdW-DF2 it had the lowest surface energy of 8 endings of 5 low-index faces that aren't polar, each in its smallest cell, at chemical potentials midway between those of the film's equilibria with its two neighbouring solids. In rev-vdW-DF2's tests of this slab with Cl, CO and an adatom, a finer k-mesh than the energies' moved an energy of adsorption by up to 0.03 eV (1.5%), a wider cell (where the site was the same) by 0.02 eV (1.1%), and more held layers by 0.04 eV (2.2%), where the percentages are of those energies' mean size. The film is taken to be this form of the crystal, though it may grow in another, or be amorphous.", "method": "Plane-wave PAW DFT in our DFT code. rev-vdW-DF2 made the structures and vibrations, from starts that learned potentials proposed, and r²SCAN+rVV10, optB88-vdW and RPBE are single points on those structures. optB88-vdW is close kin to rev-vdW-DF2, so their agreement shows little. RPBE has no dispersion, so it binds large fragments too weakly, to the slab and to each other. A star marks what is adsorbed. Energies are electronic, with no zero-point energy unless they say so. PET-MAD ran with D3 dispersion. The slab is Ru32Si32, with its lowest 32 atoms held, in a cell of 0.97 nm² by 25 Å, with a dipole correction. Its k-mesh is 2×2 shifted for structures and 3×3 for energies, which are extrapolated from a Gaussian smearing of 0.2 eV. Each energy had a search for lower electronic states. rev-vdW-DF2's also tested for a magnet, and the other methods have spin only where it found one. In a bond or a structure the slab's atoms are marked (s) and the layer's (l), and z is from the slab's highest atom under the layer alone. Atoms count as bonded within 1.22 times the sum of their covalent radii plus 0.1 Å, and hollows of different stacking aren't told apart. Wavenumbers are with the slab held still, so by the reduced mass the stretch of a bond to one of its atoms is too low, by up to about half where that atom is much the lighter. The layer is held still too, so the stretch of a heavy atom's bond to one of its light atoms can be several times too low. The layer serves as the surface. Its atoms stay near their places in the lowest arrangement found in which all touch the slab, and none of the slab's moves by over about 1.8 Å. Each energy is taken against that layer alone. Whatever the equation names is added to the whole layer. Whether such a layer would form, or last at a process's temperature, isn't tested here.", "the_layer_alone_in_rev-vdW-DF2": {"copies_by_their_bonds": {"Si to 1 Ru and 1 Si": 10, "Si to 2 Ru and 1 Si": 4}, "contacts_of_bonding_length_between_copies": {"Si–Si": 22}}, "known_errors": ["Against 9 binding energies of H, O and small molecules on Ru, Rh and Ir, derived from measurements, the mean absolute error was 0.33 eV (29% of the mean size) in rev-vdW-DF2, 0.49 (43%) in r²SCAN+rVV10, 0.33 (29%) in optB88-vdW and 0.29 (25%) in RPBE. In rev-vdW-DF2, all of them were too strong. RPBE's error is mostly that of NH₃ and two alkanes, which it binds too weakly or not at all. In rev-vdW-DF2, 7 differences between them of over 0.2 eV (0.61 on average) were 25% off, and 100% had the right sign. So rev-vdW-DF2 missed our pass mark (0.2 eV and 25%, with differences under 50% off and 85% right in sign). Trends between faces are barely tested. No measured case had a halogen, a precursor or a large ligand, or was on Mo or a compound.", "That check is of clean faces. Among spectators only two values were checked, water's binding among O on Ru and CO's barrier to burning among O on Rh (with 0.44 of a layer, against the measured 0.5), and the mean absolute error was 0.18 eV (20% of the mean size) in rev-vdW-DF2, 0.33 (37%) in r²SCAN+rVV10, 0.18 (21%) in optB88-vdW and 0.27 (30%) in RPBE. These are too few for a pass.", "A lower arrangement may exist. A fragment that is no step's reactant has seldom had such a start.", "Of 161 random states and tops on covered faces, a search twice as long from another seed found one lower by over 0.1 eV for 29 (18%), by 1.12 eV at most, and only a higher one for 25. It found one for 1 of the 2 that had none.", "In 14 random cases with no spin in the narrower cells, VASP's r²SCAN+rVV10 gave the saddles' heights over their two ends within 0.008 eV of this program's on average (1.0% of their mean size), and 0.04 eV at worst."], "search": "The learned potential PET-MAD relaxed 40 starts, and then 16 changes to the lowest. The starts brought the free molecule down onto the layer, so a lower form may lie behind a barrier. Another learned potential relaxed the lowest again, with more starts. DFT relaxed 5 of the proposed structures.", "reaction": "H2(g) → H2*", "its_energy_eV": {"covered": {"rev-vdW-DF2": -0.06, "r²SCAN+rVV10": -0.05, "optB88-vdW": -0.07, "RPBE": 0.01, "range": "0.08 eV, of values near zero (0.02 eV without RPBE)", "signs": "too near zero to tell"}, "clean": {"rev-vdW-DF2": -0.35, "r²SCAN+rVV10": -0.48, "optB88-vdW": -0.26, "RPBE": -0.13}}, "rise_from_the_clean_face_eV": {"rev-vdW-DF2": 0.29, "r²SCAN+rVV10": 0.43, "optB88-vdW": 0.19, "RPBE": 0.15, "range": "0.28 eV, 106% of their mean size (0.24 eV without RPBE)", "signs": "agree"}, "in_rev-vdW-DF2": {"bonded": "no bond to the slab", "bonded_on_the_clean_face": "H to 1 Ru (×2)", "bonds_to_the_slab_Å": "none, and the nearest contact is 3.52 Å", "own_bonds_Å": {"H1–H2": 0.75}, "bader_charge_e": -0.01, "bader_charges_e": {"H1": -0.01, "H2": -0.01}, "work_function_eV": {"the_layer_alone": 4.31, "with_it": 4.31}, "wavenumbers_cm-1": "73 92 112 140 148 4264", "structure_Å": "H1 0.00 0.00 5.69; H2 0.42 -0.10 5.08"}, "notes": ["H2* is bound differently on the clean face (H to 1 Ru (×2)), so the two faces' values are of unlike states."], "run_times": ["a search for a fragment's layers with the learned potential PET-MAD (84 atoms): 1,604 s on 16 vCPUs (AMD EPYC).", "anneals by molecular dynamics, and relaxations with a learned potential, and not DFT (78 atoms): 102 s on one shared H100.", "relaxations with a learned potential, and not DFT, 2 runs (78 to 80 atoms): 2 to 8 s each on one shared H100.", "rev-vdW-DF2 relaxation of a slab in our DFT code, 9 runs (78 to 80 atoms): 53 to 591 s each on 16 vCPUs (AMD EPYC, Intel Xeon).", "rev-vdW-DF2 single point on a slab in our DFT code, with a search for lower electronic states, 4 runs (78 to 80 atoms): 32 to 235 s each on 16 vCPUs (AMD EPYC, Intel Xeon).", "a search for a fragment's poses with the learned potential PET-MAD (80 atoms): 172 s on 16 vCPUs (Intel Xeon).", "r²SCAN+rVV10 single point on a slab in our DFT code, with a search for lower electronic states, 2 runs (78 to 80 atoms): 114 to 125 s each on 16 vCPUs (AMD EPYC).", "optB88-vdW single point on a slab in our DFT code, with a search for lower electronic states, 2 runs (78 to 80 atoms): 37 to 45 s each on 16 vCPUs (AMD EPYC, Intel Xeon).", "RPBE single point on a slab in our DFT code, with a search for lower electronic states, 2 runs (78 to 80 atoms): 26 to 38 s each on 16 vCPUs (AMD EPYC, Intel Xeon).", "rev-vdW-DF2 force constants of an adsorbate by finite differences in our DFT code (80 atoms): 123 s on 16 vCPUs (AMD EPYC)."]}